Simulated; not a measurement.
{"formula": "Ti2GaAl5", "space_group": "Pbam", "property": "optical response and colour of a metal", "method": {"name": "r²SCAN", "program": "dft", "known_error": "In our tests on 21 metals, its reflectance near 633 nm missed the measured one by 4 percentage points in the median, but by 19 to 28 in copper, TiN and AuAl₂, and in an earlier test by 38 in VN."}, "notes": ["The spectrum is that of independent particles, without local fields or spin–orbit coupling. The free electrons' damping isn't calculated, but taken as 0.1 eV. The transitions between bands are smeared by 0.1 eV, and their lifetimes, which would smooth peaks and dips, are left out.", "A reflectance is a flat surface's at normal incidence, and the colour is that of its mirror reflection in daylight. They and ε are means over polarisations. The film is free-standing and has that mean ε, and the sunlight is AM1.5G. The sphere is far smaller than the wavelength, and a value for a range is a mean over photon energy. The dip is the lowest clear local minimum from 390 to 750 nm, and its place is only rough.", "The lowest plasmon is taken as the first energy at which ε₁ rises through zero with an ε₂ under 2, or under 5 if that zero is sharp. The strongest peak of energy loss can lie far higher. Over 8 eV ε₁ often grazes zero, so the plasmon can be many eV wide, and another zero could have counted. Its energy hasn't been tested against measurement."], "structure": {"cell": {"a": 5.577, "b": 11.169, "c": 3.954}, "sites": [["Ti", "4g", 0.2506, 0.1248, 0], ["Ga", "2b", 0, 0, 0.5], ["Al", "2d", 0, 0.5, 0.5], ["Al", "4g", 0.2491, 0.3742, 0], ["Al", "4h", 0.0009, 0.2501, 0.5]], "relaxed_in": "r²SCAN", "starting_structure": "a calculated one from the Alexandria database"}, "values": {"unscreened_plasma_energy_of_free_electrons_eV": 5.28, "least_unscreened_plasma_energy_over_polarisations_eV": 5.04, "polarisation_of_plasmon_and_onset": "none, as they are those of the mean ε", "lowest_plasmon_eV": 16.45, "interband_onset_eV": null, "reflectance_percent": {"450 nm": 46, "550 nm": 50, "633 nm": 44, "650 nm": 43}, "permittivity_at_633_nm": {"ε1": 5.3, "ε2": 14}, "dip_in_reflectance": {"wavelength_nm": 650, "reflectance_percent": 43}, "interband_ε2": {"0.5 eV": 65, "0.75 eV": 31, "1 eV": 22, "1.25 eV": 15, "1.5 eV": 12, "2 eV": 15, "3 eV": 15, "5 eV": 16}, "colour_CIELAB": {"L*": 75, "a*": -4, "b*": 2, "C*": 5}, "sunlight_absorbed_by_an_opaque_piece_percent": 41, "daylight_through_a_10_nm_film_percent": 25, "width_of_hyperbolic_range_eV": 0.0, "absorption_of_a_small_sphere_in_water_um2_per_um3": {"400 to 700 nm": 14, "700 to 1350 nm": 7.8}, "mean_interband_ε2_from_800_to_2500_nm": 26}, "ground_state": {"method": "r²SCAN", "program": "dft", "energy_above_hull_meV_per_atom": 40, "magnetic_order": "none"}, "notes_on_the_results": {"notes": ["The free electrons' plasma energy is 5.28 eV (5.4 along a, 5.4 along b and 5.0 along c). The mean ε₁ first rises through zero at 1.68 eV, but with an ε₂ of 14 that is too damped to count as a plasmon. The lowest zero that is sharp, or has little loss, is the plasmon at 16.45 eV.", "Up to 8 eV, the mean ε₂ of the transitions between bands has local peaks of 19 at 2.2 eV and 20 at 4.4 eV. It is already over 1 at 0.3 eV, the lowest energy that is looked at, so no onset is given. A clear window, in which it stays under 1 just above the plasmon, is looked for only where the plasmon lies under 5 eV.", "Between 0.5 and 5 eV, a small sphere of it in water absorbs with its most prominent peak at 1.55 eV, where its cross-section for each volume is 13 μm² per μm³ and ε is −2.8 + 13i for the polarisation that absorbs most. By 5 eV that cross-section has risen further, to 33. The sphere's plasmon needs ε₁ near −3.5 and a small ε₂.", "From 1.66 eV to 1.71 eV, ε₁ is negative for one polarisation and positive for another. But to count as hyperbolic it has to be larger in size than ε₂ in both, and no such range is 0.05 eV wide. Within that stretch it comes nearest at 1.68 eV, where ε is 0.34 + 14i along a, 0.31 + 13i along b and −0.42 + 14i along c."]}, "run_times": {"this_property": ["r²SCAN single point with independent-particle optics (16 atoms, 240 k-points, 120-point k-mesh for the optics, 149 bands, k·p interpolation between the k-points): 1.9 min on 4 vCPUs (Intel Xeon)."]}}